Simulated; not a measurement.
{"formula": "Ba2(ClO2)4·7H2O", "space_group": "C2/c", "property": "orbital make-up of the electronic states", "method": {"name": "r²SCAN+rVV10, with Löwdin's projections of the states", "program": "our DFT code", "known_error": "In our tests on 61 crystals, our DFT code and VASP agreed within 0.05 eV on a centre and 1 point on a share nine times in ten, but another choice of orbitals often changes a share by 10 to 60% of itself, and typically moves a centre by 0.1 eV, or by 0.3 for an early metal's d and 0.7 for a metal's p."}, "notes": ["Our DFT code projects the states on free atoms' orbitals, made orthogonal by Löwdin's method, and our own script averages over energy, so counts and shares are approximate.", "A shell's centre is the mean energy of the middle 80% of its filled states, over all its element's atoms, and its marks are the means around their 10% and 90% points. Its count includes its share of the bonds, so a formally empty shell has one too.", "What a shell has below the lowest energy that is counted, as in the 2s bands of N, O and F, is left out, so its count can be short.", "Energies are from the valence-band top, and states are counted down to −12 eV, or −17 for Ba 5p. A shell may have gaps between its marks, so its centre is a mean and needn't be a level. Weight in a distant band can pull a mark far out, and the centre too.", "The shares of the highest filled and the lowest empty state are means over any states that are degenerate with them. Those within 0.3 eV can differ, since a flatter band nearby can outweigh that state.", "The rest of the states lies in shells that aren't named, such as most elements' outer s, or in no orbital, as between the atoms. Most metals' empty p shells aren't projected on, so their neighbours' counts and shares take in part of that weight.", "The empty d shell of Ba is projected on for the shares, and not for the counts.", "The d shell of Ba is wide enough to take in part of the neighbours' states, so its weight in the filled states can be too high.", "These states are calculated without spin–orbit coupling, which would split Ba 5p.", "The remaining notes are on the crystal's structure and ground state.", "The gap in r²SCAN+rVV10 is typically 20 to 30% too narrow, by our tests."], "values": {"filled_shells": {"Ba 5p": {"electrons_per_atom": 6.0, "centre_eV": -11.3, "lower_mark_eV": -11.4, "upper_mark_eV": -10.0}, "H 1s": {"electrons_per_atom": 0.4, "centre_eV": -8.26, "lower_mark_eV": -9.2, "upper_mark_eV": -5.3}, "Cl 3p": {"electrons_per_atom": 3.6, "centre_eV": -6.0, "lower_mark_eV": -8.0, "upper_mark_eV": -0.5}, "O 2p": {"electrons_per_atom": 4.8, "centre_eV": -4.49, "lower_mark_eV": -8.5, "upper_mark_eV": -1.9}}, "shares_within_0.3_eV_of_the_valence_band_top_percent": {"O 2p": 58, "Cl 3p": 36, "Ba 5d": 2, "the rest": 3}, "shares_within_0.3_eV_of_the_conduction_band_bottom_percent": {"Cl 3p": 36, "O 2p": 34, "H 1s": 4, "Ba 5d": 4, "the rest": 23}, "shares_of_the_highest_filled_state_percent": {"O 2p": 61, "Cl 3p": 34, "Ba 5d": 1, "the rest": 4}, "shares_of_the_lowest_empty_state_percent": {"O 2p": 33, "Cl 3p": 24, "H 1s": 11, "Ba 5d": 4, "the rest": 28}}, "structure": {"cell": {"a": 18.046, "b": 13.488, "c": 6.623, "beta": 108.7}, "sites": [["Ba", "8f", 0.2424, 0.1262, 0.242], ["H", "8f", 0.0199, 0.3481, 0.6618], ["H", "8f", 0.0286, 0.0721, 0.8713], ["H", "8f", 0.0351, 0.3006, 0.3582], ["H", "8f", 0.0529, 0.1728, 0.1561], ["H", "8f", 0.0591, 0.0591, 0.1841], ["H", "8f", 0.1107, 0.2939, 0.9429], ["H", "8f", 0.1707, 0.3532, 0.1277], ["Cl", "8f", 0.0935, 0.4689, 0.3529], ["Cl", "8f", 0.1373, 0.1294, 0.6499], ["O", "4e", 0, 0.2565, 0.25], ["O", "4e", 0, 0.6954, 0.25], ["O", "4e", 0, 0.9704, 0.25], ["O", "8f", 0.079, 0.1146, 0.1192], ["O", "8f", 0.0856, 0.3914, 0.5241], ["O", "8f", 0.1663, 0.301, 0.0205], ["O", "8f", 0.1757, 0.4516, 0.3244], ["O", "8f", 0.1892, 0.0587, 0.8285], ["O", "8f", 0.1903, 0.1987, 0.5638]], "relaxed_in": "r²SCAN+rVV10", "starting_structure": "a measured one from the Crystallography Open Database"}, "ground_state": {"method": "r²SCAN+rVV10", "program": "our DFT code", "energy_above_hull_meV_per_atom": 135, "magnetic_order": "none"}, "notes_on_the_results": {"notes": ["The highest energy at which Ba 5p holds most of the states is −10.93 eV, and the next band begins 1.35 eV above that."]}, "run_times": {"this_property": ["Our DFT code, r²SCAN+rVV10 single point with density of states, 2 runs (70 atoms, 36 k-points, 324-point k-mesh for the density of states): 12 min each on 16 vCPUs (Intel Xeon).", "Of these, the runs added for the analysis of the shells (methods run: r²SCAN+rVV10) used 3.2 vCPU-hours.", "Of these, the runs added for the analysis of the band edges (methods run: r²SCAN+rVV10) used 3.2 vCPU-hours.", "A calculation may also rest on runs that weren't added for it."]}}